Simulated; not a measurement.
{"formula": "Mg4Ag", "space_group": "I4/mmm", "property": "electric field gradients and quadrupole couplings", "method": {"name": "r²SCAN", "program": "dft", "known_error": "In our tests on 74 crystals, 83 quadrupole couplings of various elements lay typically 10% from the measured ones, and within 25% four times in five, though small ones can be far off."}, "notes": ["The gradients are for atoms at rest. Vzz is the tensor's principal value of largest size. A coupling is the size of eQVzz/h, for the isotope's tabulated quadrupole moment Q (Stone, IAEA, INDC(NDS)-0833, 2021). A site's number counts its element's sites in the structure's order."], "caution": "Some of these results are doubtful; see the notes after them.", "structure": {"cell": {"a": 3.367, "c": 18.191}, "sites": [["Mg", "4e", 0, 0, 0.196], ["Mg", "4e", 0, 0, 0.4136], ["Ag", "2a", 0, 0, 0]], "relaxed_in": "r²SCAN", "starting_structure": "a calculated one from the Alexandria database"}, "values": {"sites": {"Mg1": {"Vzz_1e21_V_per_m2": 0.2, "asymmetry": 0.01, "Vzz_axis": "along c", "isotope": "25Mg", "quadrupole_coupling_size_MHz": 0.984, "highest_NQR_line_MHz": 0.295}, "Mg2": {"Vzz_1e21_V_per_m2": 0.24, "asymmetry": 0.01, "Vzz_axis": "along c (towards a neighbouring Mg)", "isotope": "25Mg", "quadrupole_coupling_size_MHz": 1.17, "highest_NQR_line_MHz": 0.351}, "Ag": {"Vzz_1e21_V_per_m2": 1.23, "asymmetry": 0.01}}}, "ground_state": {"method": "r²SCAN", "program": "dft", "energy_above_hull_meV_per_atom": 34, "magnetic_order": "none"}, "notes_on_the_results": {"notes": ["At Mg1, a coarser mesh of k-points changes the gradient by 6%.", "At Ag, a coarser mesh of k-points may change the gradient by up to a quarter, or by 0.04 × 10²¹ V/m² where it is small.", "The remaining notes are on the crystal's structure and ground state.", "The crystal's relaxation began in space group Immm with 5 atoms in the primitive cell, and ended within 0.03 Å of the higher symmetry of space group I4/mmm."]}, "run_times": {"this_property": ["r²SCAN single point with electric field gradients (5 atoms, 3,888 k-points): 23 s on 16 vCPUs (Intel Xeon).", "r²SCAN single point with electric field gradients (5 atoms, 1,920 k-points): 31 s on 4 vCPUs (Intel Xeon).", "Together these used 8.2 vCPU-minutes."]}}